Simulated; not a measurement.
{"material": "amorphous SiO₂/largely crystalline HfO₂ with an oxide layer of 50% Al and 50% Mg, at 3.6×10¹⁴ cations/cm²", "family": "thinner and thicker dipole layers between amorphous silica and largely crystalline hafnia", "design": {"dopant": "Mg", "codopant": "Al", "share": 50, "cations": 4}, "added_cations_1e14_per_cm2": {"Al": 1.81, "Mg": 1.81}, "method": "Learned potentials made this structure. NEP89 quenched the two films, and PET-MAD relaxed them, and then, with every mass set to 25 u, melted the middle of the stack at 5000 K, held it at 3200 K for 4.5 ps, cooled it to 1400 K in 9 ps and then to 100 K, and relaxed it. r²SCAN at 500 eV (PAW, Γ point, dipole correction) then relaxed it for up to 12 steps, towards 0.12 eV/Å. Atoms tagged 0 stayed where the potentials put them, and those tagged 2 moved as one body. The undoped stacks' and crystalline oxides' values were calculated beforehand in the DFT code, with the same PAW files. A threshold shift is the vacuum step of a blank, which is the same stack with a layer of HfO₂, less this stack's. The blank's layer has as many cations as this one. What HSE06 adds to the blank is taken from a blank with eight. No cell was tested for whether bonds still join the silica to the hafnia.", "check_against_measurements": "At this dose the method failed its check. With La, Al and Y, mean shifts from the blank were 0.165 V off, where predicting no shift gives 0.166, though the three came out in the measured order. From the stack with no layer, which wasn't the check's zero, they were 0.05 V off. The measured values were interpolated or scaled from other doses, and the other elements and quantities are unchecked at this one. Measured with Al alone, in other stacks: +40 mV for each 10¹⁴/cm² (Suarez-Segovia et al., IEEE Electron Device Letters), and +0.12 V for 0.56 nm of its oxide (Zheng et al., IEEE Transactions on Electron Devices, 2022). Measured with Mg alone, in other stacks: −0.2 V (Ritzenthaler et al., ICICDT 2015) and −0.5 V (Sato et al., VLSI Symposium 2008), both at unknown doses.", "limits": "There is no silicon channel, gate metal or fixed charge, and the layer was put at the interface by hand. The potentials have no explicit long-range electrostatics. PET-MAD's energies favour large dipoles more than r²SCAN's do, so it probably exaggerates differences between layers. The slab's free faces can set its gap. The melt's height is fixed by an assumed volume for each oxide, which the added thickness mostly repeats.", "note": "This is one small glass. Its step scatters from glass to glass by 0.6 to 1.2 V, depending on the layer, so only the mean of many is a prediction. A state's shares are as the DFT code divides it among the atoms, and another division would give other shares.", "zero_of_the_shifts": "The blank only adds HfO₂ to HfO₂, which should shift nothing, yet its vacuum step lies 0.21 ± 0.05 V from that of the stack with no layer, for an unknown cause. So the zero of these shifts is unsure by about that much, and those from the blank were mostly more negative than the measured ones. This layer's mean shift is negative from the blank and positive from the stack with no layer, so the calculation doesn't show which way it moves a threshold.", "threshold_shift_of_all_cells_V": {"mean": -0.054, "standard_error": 0.075, "cells": 126, "mean_from_the_stack_with_no_layer": 0.156}, "r2SCAN": {"vacuum_step_hafnia_less_silica_eV": -0.398, "slab_gap_eV": 4.099, "highest_filled_state_shares": {"Si": 0.0, "O": 0.94, "Hf": 0.06, "Al": 0.0, "Mg": 0.0}, "lowest_empty_state_shares": {"Si": 0.0, "O": 0.42, "Hf": 0.58, "Al": 0.0, "Mg": 0.0}, "threshold_shift_V": -1.046, "largest_force_left_eV_per_angstrom": 0.111, "dopants": {"Al": {"effective_coordination_number": 4.89, "oxygen_bond_angstrom": 1.861, "share_of_its_oxygens_on_Si": 0.5, "share_of_its_oxygens_on_Hf": 1.0}, "Mg": {"effective_coordination_number": 4.69, "oxygen_bond_angstrom": 2.036, "share_of_its_oxygens_on_Si": 0.88, "share_of_its_oxygens_on_Hf": 0.62}}, "Si_O_Si_bridges": 39, "oxygens_on_one_Si": 19, "O_O_bonds": 0}, "structure_from_the_learned_potentials": {"cell_angstrom": [10.5, 10.5, 27.0], "elements": "Si O O O O O O Si O Si O O Si O Si Si O O O O O O O Si O Si Si Si O Si O O Si O Si O O O Si Si O O O O O O Si Si O O O O O O Si Si O O O O O Si Si O O O O Si O Si O Si Hf O O Hf O O Hf Hf Hf O O Hf O O Hf O O O O O O Hf Hf O O Hf O O O O O O O O Hf O O Hf O O Hf Hf O O Hf O O O O O O Hf O Hf O O O Hf O O O Hf Hf Hf Hf O O O O O Hf Hf O O Al O Mg Mg O O Al", "tags": "111010101010111010011001010101100011111010010110000111001101001101000001211112221112221121212212111211121112221221221211222121111212212121212222111111111", "positions_angstrom": [[6.287, 3.899, 12.936], [0.931, 8.465, 11.767], [7.955, 8.018, 15.47], [4.388, 4.452, 5.988], [3.5, 9.258, 11.139], [7.135, 4.186, 5.921], [2.303, 2.154, 12.228], [8.097, 5.47, 6.296], [6.222, 2.538, 12.066], [2.338, 1.19, 5.732], [6.236, 1.431, 9.701], [5.652, 2.505, 7.365], [5.607, 7.325, 9.527], [4.472, 6.606, 10.453], [8.896, 4.473, 11.523], [0.326, 8.301, 8.357], [5.291, 7.898, 12.54], [5.387, 7.601, 7.966], [7.51, 8.94, 6.899], [8.166, 0.698, 11.195], [3.211, 6.466, 12.996], [2.685, 3.723, 7.7], [7.8, 0.941, 7.49], [2.026, 1.722, 10.732], [9.202, 10.196, 5.344], [6.639, 1.198, 11.258], [0.176, 9.542, 5.675], [0.833, 0.22, 16.214], [9.549, 5.746, 5.595], [2.493, 5.538, 14.158], [7.78, 4.479, 12.73], [5.148, 8.707, 5.704], [6.307, 1.23, 8.137], [0.181, 9.492, 7.289], [1.952, 9.105, 10.712], [5.344, 5.086, 12.35], [9.657, 8.505, 9.48], [1.748, 8.528, 9.208], [7.391, 5.063, 9.022], [5.132, 10.328, 5.96], [6.09, 3.668, 14.503], [1.743, 5.409, 5.76], [5.978, 4.854, 8.202], [8.03, 4.093, 10.143], [0.517, 6.892, 7.567], [3.279, 1.727, 9.622], [4.567, 6.468, 12.126], [0.481, 6.482, 5.993], [0.49, 7.967, 5.207], [2.345, 2.781, 5.275], [3.814, 0.568, 5.415], [5.957, 8.754, 10.199], [9.51, 5.946, 11.352], [1.312, 0.188, 10.722], [2.765, 4.144, 6.13], [6.256, 7.944, 6.635], [7.053, 6.509, 9.768], [5.172, 9.33, 16.489], [8.501, 5.274, 7.872], [5.682, 0.068, 11.962], [6.557, 0.323, 5.297], [7.849, 10.387, 6.228], [5.077, 9.17, 11.521], [7.283, 0.118, 14.522], [1.267, 0.123, 5.103], [1.091, 2.548, 9.607], [5.297, 0.058, 7.586], [2.272, 2.344, 8.445], [1.971, 1.234, 7.316], [5.749, 4.013, 6.811], [7.004, 6.656, 6.016], [9.162, 6.868, 15.522], [9.984, 2.22, 21.462], [4.324, 1.111, 14.301], [9.187, 5.828, 14.297], [9.19, 5.459, 18.118], [0.872, 3.283, 15.262], [3.586, 3.969, 21.889], [2.144, 7.468, 20.367], [4.735, 5.718, 21.455], [3.738, 5.78, 17.496], [5.774, 2.088, 16.774], [10.217, 6.726, 16.877], [9.982, 5.72, 21.471], [5.984, 5.718, 19.87], [6.026, 0.467, 21.836], [9.855, 3.945, 14.218], [7.791, 3.881, 18.204], [8.835, 7.471, 21.897], [0.61, 1.448, 17.318], [8.838, 0.476, 21.897], [0.981, 5.403, 13.649], [8.836, 3.968, 21.892], [4.733, 9.215, 21.461], [8.988, 2.09, 17.55], [0.734, 9.213, 19.885], [2.49, 4.034, 18.189], [6.576, 4.106, 16.366], [8.854, 8.566, 12.398], [0.777, 3.971, 21.835], [2.264, 7.36, 18.028], [5.032, 4.238, 17.816], [8.017, 5.724, 16.415], [3.262, 9.216, 20.073], [5.414, 5.961, 16.149], [1.585, 0.67, 14.897], [3.562, 9.098, 17.831], [8.514, 2.221, 20.073], [0.778, 0.47, 21.835], [7.4, 7.47, 20.364], [8.506, 3.003, 15.755], [3.586, 7.468, 21.888], [9.985, 9.219, 21.472], [6.447, 7.528, 16.858], [8.513, 9.222, 20.086], [3.258, 5.718, 20.072], [9.798, 10.091, 11.478], [0.741, 2.219, 19.88], [4.744, 7.423, 18.11], [7.817, 0.74, 18.192], [0.732, 5.723, 19.884], [3.265, 2.217, 20.079], [6.027, 3.975, 21.836], [4.143, 2.418, 18.004], [3.587, 0.466, 21.892], [5.697, 0.563, 15.493], [3.279, 4.171, 14.336], [10.335, 3.893, 17.727], [2.482, 6.361, 15.687], [7.4, 0.471, 20.369], [7.7, 7.278, 18.311], [8.512, 5.721, 20.082], [6.026, 7.464, 21.831], [8.96, 9.625, 14.378], [7.397, 3.971, 20.364], [2.686, 2.213, 14.268], [4.733, 2.218, 21.468], [3.44, 0.481, 18.323], [5.987, 2.224, 19.885], [9.766, 10.36, 16.059], [0.776, 7.47, 21.845], [5.987, 9.214, 19.878], [2.148, 3.968, 20.363], [2.15, 0.467, 20.364], [2.985, 2.408, 16.43], [10.434, 7.925, 14.865], [1.35, 3.116, 17.012], [1.715, 9.343, 16.692], [8.557, 7.484, 10.705], [10.495, 6.988, 12.868], [10.009, 0.32, 13.211], [9.922, 3.45, 12.26], [1.226, 7.582, 16.393]]}, "structure_after_r2SCAN": {"cell_angstrom": [10.5, 10.5, 27.0], "elements": "Si O O O O O O Si O Si O O Si O Si Si O O O O O O O Si O Si Si Si O Si O O Si O Si O O O Si Si O O O O O O Si Si O O O O O O Si Si O O O O O Si Si O O O O Si O Si O Si Hf O O Hf O O Hf Hf Hf O O Hf O O Hf O O O O O O Hf Hf O O Hf O O O O O O O O Hf O O Hf O O Hf Hf O O Hf O O O O O O Hf O Hf O O O Hf O O O Hf Hf Hf Hf O O O O O Hf Hf O O Al O Mg Mg O O Al", "tags": "111010101010111010011001010101100011111010010110000111001101001101000001211112221112221121212212111211121112221221221211222121111212212121212222111111111", "positions_angstrom": [[6.335, 3.928, 12.83], [0.985, 8.448, 11.703], [8.0, 8.037, 15.266], [4.388, 4.452, 5.988], [3.55, 9.285, 11.08], [7.135, 4.186, 5.921], [2.318, 2.189, 12.165], [8.097, 5.47, 6.296], [6.281, 2.557, 11.986], [2.338, 1.19, 5.732], [6.204, 1.427, 9.687], [5.652, 2.505, 7.365], [5.631, 7.336, 9.512], [4.468, 6.638, 10.395], [8.926, 4.457, 11.423], [0.326, 8.301, 8.357], [5.335, 7.901, 12.48], [5.387, 7.601, 7.966], [7.51, 8.94, 6.899], [8.197, 0.71, 11.081], [3.244, 6.491, 12.899], [2.685, 3.723, 7.7], [7.8, 0.941, 7.49], [2.029, 1.723, 10.695], [9.202, 10.196, 5.344], [6.676, 1.199, 11.218], [0.176, 9.542, 5.675], [0.887, 0.248, 16.041], [9.549, 5.746, 5.595], [2.521, 5.532, 14.026], [7.824, 4.518, 12.64], [5.148, 8.707, 5.704], [6.307, 1.23, 8.137], [0.181, 9.492, 7.289], [2.001, 9.107, 10.668], [5.388, 5.101, 12.226], [9.657, 8.512, 9.464], [1.763, 8.53, 9.167], [7.387, 5.052, 9.009], [5.132, 10.328, 5.96], [6.109, 3.676, 14.377], [1.743, 5.409, 5.76], [5.978, 4.854, 8.202], [8.018, 4.045, 10.088], [0.517, 6.892, 7.567], [3.289, 1.739, 9.6], [4.599, 6.481, 12.054], [0.481, 6.482, 5.993], [0.49, 7.967, 5.207], [2.345, 2.781, 5.275], [3.814, 0.568, 5.415], [6.01, 8.765, 10.164], [9.547, 5.922, 11.22], [1.348, 0.181, 10.661], [2.765, 4.144, 6.13], [6.256, 7.944, 6.635], [7.058, 6.497, 9.756], [5.239, 9.353, 16.292], [8.501, 5.274, 7.872], [5.742, 0.066, 11.937], [6.557, 0.323, 5.297], [7.849, 10.387, 6.228], [5.12, 9.184, 11.477], [7.351, 0.169, 14.354], [1.267, 0.123, 5.103], [1.078, 2.534, 9.581], [5.297, 0.058, 7.586], [2.272, 2.344, 8.445], [1.971, 1.234, 7.316], [5.749, 4.013, 6.811], [7.004, 6.656, 6.016], [9.202, 6.888, 15.362], [9.97, 2.261, 21.239], [4.41, 1.112, 14.184], [9.29, 5.83, 14.158], [9.235, 5.485, 17.933], [0.939, 3.286, 15.107], [3.572, 4.01, 21.666], [2.13, 7.508, 20.144], [4.721, 5.758, 21.232], [3.76, 5.812, 17.299], [5.838, 2.147, 16.623], [10.238, 6.782, 16.724], [9.968, 5.76, 21.248], [5.97, 5.759, 19.647], [6.012, 0.508, 21.613], [9.909, 3.925, 14.081], [7.827, 3.914, 18.006], [8.82, 7.511, 21.674], [0.672, 1.466, 17.153], [8.824, 0.517, 21.674], [1.042, 5.353, 13.448], [8.821, 4.009, 21.669], [4.719, 9.256, 21.238], [9.035, 2.112, 17.379], [0.72, 9.253, 19.662], [2.51, 4.088, 17.987], [6.602, 4.155, 16.215], [8.888, 8.572, 12.292], [0.763, 4.012, 21.612], [2.291, 7.393, 17.837], [5.056, 4.289, 17.638], [8.058, 5.758, 16.229], [3.248, 9.257, 19.85], [5.434, 5.985, 15.944], [1.634, 0.684, 14.717], [3.621, 9.13, 17.632], [8.499, 2.261, 19.85], [0.764, 0.51, 21.612], [7.385, 7.51, 20.141], [8.567, 3.024, 15.58], [3.572, 7.508, 21.665], [9.971, 9.26, 21.25], [6.463, 7.56, 16.64], [8.498, 9.262, 19.863], [3.244, 5.759, 19.849], [9.816, 10.087, 11.343], [0.727, 2.259, 19.657], [4.776, 7.448, 17.9], [7.832, 0.766, 17.964], [0.718, 5.763, 19.661], [3.251, 2.257, 19.856], [6.013, 4.015, 21.613], [4.213, 2.453, 17.844], [3.573, 0.506, 21.669], [5.794, 0.601, 15.374], [3.353, 4.199, 14.24], [10.38, 3.931, 17.528], [2.475, 6.379, 15.521], [7.386, 0.511, 20.146], [7.706, 7.333, 18.096], [8.497, 5.761, 19.86], [6.012, 7.505, 21.608], [9.006, 9.651, 14.234], [7.383, 4.012, 20.141], [2.781, 2.222, 14.178], [4.719, 2.258, 21.245], [3.551, 0.507, 18.111], [5.973, 2.265, 19.662], [9.82, 10.387, 15.895], [0.762, 7.511, 21.622], [5.973, 9.254, 19.656], [2.134, 4.008, 20.14], [2.135, 0.507, 20.142], [3.034, 2.417, 16.288], [10.491, 7.948, 14.71], [1.398, 3.138, 16.846], [1.763, 9.38, 16.523], [8.558, 7.471, 10.674], [10.558, 6.966, 12.744], [10.062, 0.326, 13.053], [9.933, 3.405, 12.123], [1.252, 7.626, 16.22]]}, "run_times": ["melt and quench of 2 cells with the learned potential PET-MAD, 64 runs (153 atoms): 1,910 to 5,342 s each on 4 vCPUs (AMD EPYC, Intel Xeon).", "r²SCAN relaxation, 128 runs (153 atoms): 105 to 599 s each on 16 vCPUs (AMD EPYC, Intel Xeon).", "HSE06 single point, 3 runs (153 atoms): 315 to 392 s each on 16 vCPUs (AMD EPYC)."]}